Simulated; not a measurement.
{"formula": "Ca2Ni", "space_group": "C2/m", "property": "magnetic ground state among collinear orders", "method": {"name": "r²SCAN+rVV10", "program": "dft", "known_error": "On metals of V to Ni other than oxides and halides in our tests, it told rightly whether a magnet has a net moment or is an antiferromagnet in 82 of 96, made strong magnets' net moments 14% too large on average, and gave moments to 13 of 22 that have no magnetic order. Its competing phases and elements may have used one too. Put on one zero, their energies agreed within 0.13 meV per atom in nine of ten, but about one magnetic run in fifty ended in another state."}, "notes": ["The moments are spins alone, and a site's is that within a sphere whose radius is about 0.4 of its atom's shortest bond.", "Moments that are too large can reverse the polarisation's sign, as they do in iron.", "In our tests, without rVV10, r²SCAN made most magnetic metals' net moments too large, a few by over half. A weak moment can be several times too large, and even a large one may not be real."], "caution": "Some of these results are doubtful; see the notes after them.", "structure": {"cell": {"a": 14.822, "b": 3.979, "c": 5.928, "beta": 101.19}, "sites": [["Ca", "4i", 0.0893, 0, 0.2945], ["Ca", "4i", 0.3369, 0, 0.1772], ["Ni", "4i", 0.2632, 0, 0.6019]], "relaxed_in": "r²SCAN+rVV10", "starting_structure": "a calculated one from the Open Quantum Materials Database"}, "values": {"magnetic_order": "ferromagnetic", "kind_of_order_is_decided_in_this_method": false, "net_moment_μB_per_formula_unit": 0.18, "magnetisation_T": 0.025, "site_moments_μB": {"Ni": 0.12}, "spin_polarisation_at_fermi_level_percent": -22, "list_of_orders": [{"order": "parallel spins", "energy_meV_per_magnetic_atom": 0}, {"order": "no moments", "energy_meV_per_magnetic_atom": 3.8}]}, "ground_state": {"method": "r²SCAN+rVV10", "program": "dft", "energy_above_hull_meV_per_atom": 9}, "notes_on_the_results": {"notes": ["By their coarse meshes of k-points, the list's energies can be several meV off.", "The polarisation is averaged over about 0.1 eV, and is negative since it favours the minority spin.", "The magnetic order is undecided, since the lowest states are too close to rank with confidence. The values are for one of them. DFT often gives a metal weak moments that the real one lacks, so this one's may not be real.", "No state is clearly lower than this one, of those found from seven collinear starts. The list's distances and energies, per Ni, are from rougher runs with fewer k-points, on the structure relaxed from parallel spins. With the full k-points, and relaxed only where that promised a gain, the best other state lies 1.3 meV per Ni higher. One rougher run, whose opposed spins are slight within the atomic spheres, ended 2.5 meV per Ni above parallel spins, and isn't counted among the other states."]}}